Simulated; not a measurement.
{"material": "amorphous N₅₄Si₄₆ at 2.964 g/cm³", "family": "covalent amorphous films", "design": {"base": "Si", "second": "N", "second_percent": 54, "third": null, "third_percent": 0, "fourth": null, "fourth_percent": 0, "packing": 99}, "nominal_atomic_percent": {"N": 54.0, "Si": 46.0}, "method": "One cell of this glass, which learned potentials quenched from the melt and DFT then relaxed. One cell's values scatter about the glass's. Springs hindered gas molecules from forming while it was hot, and where there is Si they also hinder any O from bonding to C or H. The density is an input. So fast a quench leaves far more dangling bonds than a real film has, and the composition may really crystallise or unmix. VASP then calculated the cells in r²SCAN+rVV10 at one k-point, without spin. A cell counts as relaxed if no force is over 0.15 eV/Å. A learned potential proposes how the ions follow a strain or a field, and directions in which it slides are pinned. That can leave one cell's modulus a fifth too high. The moduli are Voigt's averages, an upper bound. Neighbours are counted within 0.4 Å of the sum of their covalent radii but not across four-membered rings, and their means are over the atoms other than hydrogen. The mean bond length averages each kind of bond's median, and leaves out bonds to hydrogen. The formation energy is from the elements' crystals and molecules, whose runs had their own cutoff and k-meshes, with no correction. The electrons' responses are plain r²SCAN's. The spectrum is of independent electrons on a finer mesh, with the empty bands raised by HSE06's shift. The index is at 633 nm, from ε∞ in a finite field, with that spectrum's dispersion. A defect's absorption can pull a cell's index below √ε∞.", "check_against_measurements": {"summary": "Against measurements on deposited films, at their measured densities, this method's mean error, and its root-mean-square error in a change, were: Young's modulus 15% high and 31% (9 cases, and 4 with no value); index 31% high and 76% (10 cases, and 7 with no value); dielectric constant κ 4% low and 23% (13 cases, and 1 with no value). Over amorphous materials of all sorts, they were 1% high and 2% for 50 bond lengths, and 1% high and 13% for 53 coordination numbers. The index did no better than predicting no change. No formation energy or thermal conductivity was compared.", "properties": {"Young's modulus": {"bar": "missed, with an error in a change of 31%, against a bar of 22% and 143% for predicting no change", "least_change_taken_as_resolved": "37%"}, "dielectric constant κ": {"bar": "missed, with an error in a change of 23%, against a bar of 15% and 40% for predicting no change", "least_change_taken_as_resolved": "27%"}, "mean bond length": {"bar": "missed, with an error in a change of 2.7% among films, against a bar of 2% and 22% for predicting no change", "least_change_taken_as_resolved": "4%"}, "mean coordination number": {"bar": "missed, with an error in a change of 13% (15% among films), against a bar of 10% and 69% for predicting no change", "least_change_taken_as_resolved": "17%"}}, "failed": {"refractive index": "an error in a change of 76%, against a bar of 3.5% and 18% for predicting no change"}}, "atoms_in_the_cell": {"N": 54, "Si": 46}, "density_g_per_cm3": 2.964, "youngs_modulus_gpa": 259.146, "mean_coordination": 3.48, "mean_bond_length_angstrom": 1.797, "formation_energy_ev_per_atom": -0.965, "pressure_gpa": -3.791, "refractive_index": 2.24, "bulk_modulus_gpa": 166.549, "shear_modulus_gpa": 104.438, "electronic_dielectric_constant": 4.714, "hse06_gap_between_levels_at_gamma_ev": 2.505, "failures": ["It gave no ions' response. The learned potential, which proposes the ions' moves, kept sliding into other minima."], "structure_from_the_learned_potential": {"cubic_cell_side_angstrom": 10.469, "positions_angstrom": {"N": [[1.438, 7.969, 6.338], [8.101, 1.258, 0.404], [9.45, 2.251, 5.204], [6.329, 10.211, 7.458], [0.8, 10.456, 8.471], [0.542, 5.151, 10.282], [8.566, 1.503, 7.799], [2.917, 9.756, 10.42], [8.49, 4.72, 0.795], [9.393, 7.338, 0.484], [6.007, 9.528, 10.277], [2.892, 8.108, 3.822], [3.414, 3.5, 6.777], [7.957, 6.828, 5.821], [5.931, 5.63, 0.744], [1.142, 0.207, 5.719], [3.294, 5.086, 0.204], [0.634, 2.821, 6.814], [10.195, 8.793, 3.936], [7.307, 9.055, 4.209], [3.916, 2.903, 2.545], [2.258, 5.699, 8.036], [8.242, 4.151, 7.003], [9.393, 9.223, 6.738], [7.072, 1.111, 5.058], [1.072, 7.845, 9.388], [9.871, 6.488, 7.437], [6.444, 3.173, 1.749], [1.944, 3.083, 9.275], [0.058, 10.07, 0.65], [8.086, 9.32, 1.632], [9.54, 6.235, 2.956], [4.608, 1.389, 0.39], [5.477, 7.895, 6.357], [9.069, 0.814, 3.018], [7.259, 7.659, 8.319], [3.125, 0.378, 2.797], [1.553, 2.406, 3.97], [6.05, 0.567, 2.492], [1.072, 6.279, 4.308], [5.41, 4.089, 4.6], [1.353, 7.298, 1.725], [8.606, 9.614, 9.271], [0.105, 2.575, 1.196], [4.781, 10.03, 4.89], [3.557, 6.006, 5.59], [6.913, 3.423, 9.366], [5.918, 2.566, 6.912], [3.471, 9.804, 7.374], [4.158, 7.681, 1.16], [4.632, 7.395, 9.188], [3.514, 5.592, 2.821], [5.731, 6.784, 3.814], [5.401, 5.294, 7.65]], "Si": [[2.299, 7.061, 5.147], [8.273, 2.321, 9.514], [0.906, 3.497, 2.761], [5.714, 7.008, 7.852], [4.874, 9.496, 6.614], [8.615, 7.681, 7.195], [1.777, 2.385, 0.384], [1.039, 7.024, 7.787], [3.533, 9.638, 3.845], [6.782, 3.883, 3.348], [4.388, 8.777, 10.281], [3.2, 0.68, 0.925], [4.552, 5.554, 4.234], [9.156, 9.008, 0.345], [6.872, 10.459, 1.053], [3.642, 5.161, 7.073], [2.987, 7.179, 2.285], [0.535, 6.85, 0.244], [8.572, 6.277, 1.585], [9.584, 10.327, 8.062], [4.65, 2.877, 5.67], [9.778, 3.907, 0.049], [9.37, 2.834, 6.81], [0.631, 1.838, 5.309], [3.228, 1.95, 3.768], [1.292, 9.546, 9.881], [6.643, 7.623, 5.03], [9.019, 5.5, 6.2], [0.287, 9.15, 5.612], [2.173, 2.563, 7.61], [5.222, 2.035, 1.769], [6.955, 9.286, 8.839], [10.227, 5.152, 4.123], [8.716, 9.531, 3.278], [6.847, 4.211, 0.456], [2.052, 4.784, 9.512], [4.529, 6.316, 0.12], [6.541, 6.103, 2.407], [6.556, 3.954, 7.732], [2.135, 0.285, 7.269], [6.922, 1.181, 6.787], [6.264, 10.423, 4.094], [9.595, 1.024, 1.342], [0.34, 7.339, 3.164], [3.048, 4.228, 1.807], [8.226, 1.987, 4.076]]}}, "structure_relaxed_by_dft": {"cubic_cell_side_angstrom": 10.469, "positions_angstrom": {"N": [[1.436, 7.969, 6.331], [8.124, 1.267, 0.413], [9.415, 2.232, 5.221], [6.328, 10.207, 7.467], [0.803, 10.456, 8.469], [0.546, 5.15, 10.244], [8.559, 1.51, 7.816], [2.917, 9.738, 10.41], [8.495, 4.721, 0.769], [9.405, 7.335, 0.509], [6.014, 9.548, 10.282], [2.876, 8.078, 3.82], [3.41, 3.493, 6.747], [7.951, 6.839, 5.828], [5.948, 5.653, 0.749], [1.123, 0.2, 5.721], [3.279, 5.17, 0.19], [0.616, 2.825, 6.806], [10.187, 8.77, 3.933], [7.299, 9.053, 4.202], [3.902, 2.898, 2.584], [2.257, 5.708, 8.008], [8.24, 4.166, 7.017], [9.392, 9.225, 6.742], [7.06, 1.1, 5.068], [1.066, 7.85, 9.381], [9.874, 6.503, 7.436], [6.422, 3.195, 1.749], [1.983, 3.089, 9.222], [0.059, 10.069, 0.651], [8.077, 9.318, 1.632], [9.542, 6.189, 2.951], [4.618, 1.363, 0.408], [5.476, 7.89, 6.356], [9.07, 0.811, 3.017], [7.258, 7.664, 8.327], [3.112, 0.355, 2.798], [1.532, 2.386, 3.983], [6.058, 0.594, 2.503], [1.048, 6.252, 4.332], [5.411, 4.069, 4.575], [1.361, 7.271, 1.727], [8.613, 9.615, 9.276], [0.153, 2.614, 1.221], [4.777, 9.995, 4.883], [3.56, 5.995, 5.571], [6.913, 3.425, 9.371], [5.927, 2.575, 6.909], [3.473, 9.824, 7.365], [4.18, 7.71, 1.174], [4.654, 7.418, 9.191], [3.551, 5.579, 2.783], [5.752, 6.762, 3.813], [5.399, 5.294, 7.643]], "Si": [[2.289, 7.042, 5.142], [8.275, 2.328, 9.525], [0.895, 3.554, 2.825], [5.716, 7.009, 7.852], [4.875, 9.493, 6.607], [8.611, 7.695, 7.208], [1.934, 2.497, 0.406], [1.048, 7.029, 7.784], [3.505, 9.616, 3.857], [6.782, 3.867, 3.352], [4.4, 8.793, 10.286], [3.179, 0.67, 0.91], [4.541, 5.54, 4.206], [9.156, 9.006, 0.352], [6.874, 0.014, 1.057], [3.641, 5.159, 7.054], [3.005, 7.159, 2.283], [0.547, 6.841, 0.238], [8.582, 6.263, 1.58], [9.587, 10.328, 8.068], [4.659, 2.858, 5.663], [9.822, 3.894, 0.09], [9.356, 2.842, 6.817], [0.602, 1.829, 5.305], [3.191, 1.915, 3.75], [1.287, 9.553, 9.884], [6.637, 7.628, 5.029], [9.017, 5.518, 6.205], [0.278, 9.14, 5.607], [2.159, 2.579, 7.582], [5.203, 2.052, 1.781], [6.959, 9.294, 8.851], [10.198, 5.117, 4.153], [8.712, 9.521, 3.273], [6.85, 4.219, 0.453], [2.076, 4.792, 9.496], [4.534, 6.34, 0.126], [6.538, 6.117, 2.398], [6.551, 3.958, 7.741], [2.124, 0.286, 7.262], [6.914, 1.179, 6.799], [6.247, 10.42, 4.093], [9.642, 1.047, 1.348], [0.339, 7.308, 3.162], [2.965, 4.196, 1.766], [8.212, 1.962, 4.076]]}}, "run_times": ["melt and quenches on learned NEPs in LAMMPS, and an anneal on PET-MAD-S 1.6, 6 runs (100 atoms): 4,560 to 5,128 s each on 4 vCPUs (AMD EPYC).", "r²SCAN+rVV10 relaxation in VASP, 6 runs (100 atoms): 442 to 1,733 s each on 16 vCPUs (AMD EPYC, Intel Xeon).", "r²SCAN response to a field in VASP, 4 runs (100 atoms): 586 to 1,644 s each on 16 vCPUs (AMD EPYC).", "r²SCAN+rVV10 force constants in VASP, 3 runs (100 atoms): 418 to 531 s each on 16 vCPUs (AMD EPYC, Intel Xeon).", "r²SCAN+rVV10 elastic constants in VASP, 6 runs (100 atoms): 412 to 823 s each on 16 vCPUs (AMD EPYC, Intel Xeon).", "HSE06 levels in VASP, 4 runs (100 atoms): 85 to 233 s each on 16 vCPUs (AMD EPYC, Intel Xeon).", "r²SCAN optical spectrum in VASP, 4 runs (100 atoms): 268 to 586 s each on 16 vCPUs (AMD EPYC, Intel Xeon).", "r²SCAN+rVV10 force constants in VASP, with no result: 387 s on 16 vCPUs (AMD EPYC)."]}